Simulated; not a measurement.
{"formula": "Ba2GaSe4", "space_group": "P2_1/c", "property": "Bader charges", "method": {"name": "r²SCAN+rVV10, with Bader's analysis of the density", "program": "our DFT code", "known_error": "In our tests on over 100 crystals, our DFT code's and VASP's mean charges of an element differed by 0.01 e in the median, and by about 0.3 e at most, in perchlorates, where our DFT code's match a calculation with all the electrons."}, "notes": ["Sites are numbered by element in the order of the structure's list, and are given only where an element's atoms differ by 0.05 e or more.", "A Bader charge is not an oxidation state: in a salt it's usually smaller, and in an alloy it also counts how the atoms share the space.", "Our own script averages the atoms' charges, and gives any maximum of the density on a bond between two like atoms of a non-metal or metalloid to those atoms.", "The remaining notes are on the crystal's structure and ground state.", "The gap in r²SCAN+rVV10 is typically 20 to 30% too narrow, by our tests."], "values": {"mean_charges_e": {"Ba": 1.46, "Ga": 1.07, "Se": -1.0}, "charges_of_unlike_sites_e": {"Se1": -1.09, "Se2": -1.21, "Se3": -0.72, "Se4": -0.72, "Se5": -1.02, "Se6": -0.97, "Se7": -1.13, "Se8": -1.13}, "mean_basin_volumes_Å3": {"Ba": 27.4, "Ga": 14.3, "Se": 35.9}}, "structure": {"cell": {"a": 13.229, "b": 6.438, "c": 20.62, "beta": 104.36}, "sites": [["Ba", "4e", 0.0264, 0.2316, 0.1873], ["Ba", "4e", 0.1188, 0.2373, 0.4621], ["Ba", "4e", 0.3534, 0.7437, 0.451], ["Ba", "4e", 0.3929, 0.2353, 0.2839], ["Ga", "4e", 0.1964, 0.6826, 0.6], ["Ga", "4e", 0.3858, 0.1767, 0.5982], ["Se", "4e", 0.0809, 0.7264, 0.1653], ["Se", "4e", 0.1092, 0.7355, 0.4823], ["Se", "4e", 0.1868, 0.049, 0.3255], ["Se", "4e", 0.1879, 0.0795, 0.8248], ["Se", "4e", 0.2289, 0.1893, 0.1261], ["Se", "4e", 0.3727, 0.6953, 0.1161], ["Se", "4e", 0.3844, 0.2461, 0.4852], ["Se", "4e", 0.4571, 0.7354, 0.3214]], "relaxed_in": "r²SCAN+rVV10", "starting_structure": "a calculated one from the Materials Project"}, "ground_state": {"method": "r²SCAN+rVV10", "program": "our DFT code", "energy_above_hull_meV_per_atom": 0, "magnetic_order": "none"}, "run_times": {"this_property": ["Our DFT code, r²SCAN+rVV10 single point with Bader charges (56 atoms, 24 k-points): 99 s on 16 vCPUs (AMD EPYC)."]}}